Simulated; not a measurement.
{"formula": "C11H17N5O5", "space_group": "C2", "property": "band gap", "method": {"name": "HSE06, without phonons or spin–orbit coupling, but for the values that name the coupling", "program": "dft", "known_error": "In our tests on crystals of molecules or rare-gas atoms, HSE06's gap was 2 to 4.6 eV narrower than our G₀W₀'s and 3.8 narrower than one measured band gap, though 0.3 above one edge of absorption."}, "caution": "The crystal's structure or ground state is in some doubt; see the notes after the results.", "structure": {"cell": {"a": 17.122, "b": 7.215, "c": 10.317, "beta": 93.63}, "sites": [["C", "4c", 0.0497, 0.0169, 0.3412], ["C", "4c", 0.0736, 0.9327, 0.7517], ["C", "4c", 0.1117, 0.8369, 0.8712], ["C", "4c", 0.114, 0.5285, 0.4243], ["C", "4c", 0.1211, 0.1124, 0.7515], ["C", "4c", 0.1227, 0, 0.9653], ["C", "4c", 0.1598, 0.5358, 0.6406], ["C", "4c", 0.1867, -0.0251, 0.0709], ["C", "4c", 0.1932, 0.5492, 0.3922], ["C", "4c", 0.2345, 0.5658, 0.2806], ["C", "4c", 0.249, 0.0675, 0.5035], ["H", "4c", -0.0016, 0.5139, 0.374], ["H", "4c", 0.0267, 0.1376, 0.3906], ["H", "4c", 0.052, 0.8989, 0.4081], ["H", "4c", 0.0594, 0.5149, 0.2416], ["H", "4c", 0.0769, 0.3657, 0.9931], ["H", "4c", 0.0674, 0.033, 0.0082], ["H", "4c", 0.0777, 0.8536, 0.6618], ["H", "4c", 0.087, 0.2258, 0.7062], ["H", "4c", 0.0853, 0.6371, -0.0102], ["H", "4c", 0.1084, 0.0492, 0.314], ["H", "4c", 0.1315, 0.3135, 0.1099], ["H", "4c", 0.1437, 0.5274, 0.741], ["H", "4c", 0.1703, 0.7892, 0.8481], ["H", "4c", 0.1686, 0.8633, 0.1349], ["H", "4c", 0.2172, 0.5603, 0.1785], ["H", "4c", 0.2178, 0.1117, 0.2336], ["H", "4c", 0.2412, 0.9318, 0.0287], ["O", "4c", -0.0045, 0.9725, 0.7749], ["O", "4c", 0.0647, 0.6904, 0.9083], ["O", "4c", 0.0929, 0.4082, 0.0795], ["O", "4c", 0.1438, 0.1528, 0.8816], ["O", "4c", 0.1982, 0.1421, 0.1423], ["N", "4c", 0.0532, 0.5194, 0.3386], ["N", "4c", 0.0999, 0.5218, 0.5516], ["N", "4c", 0.1779, 0.0944, 0.5462], ["N", "4c", 0.1906, 0.0926, 0.6766], ["N", "4c", 0.2349, 0.5599, 0.6237]], "relaxed_in": "r²SCAN+rVV10", "starting_structure": "a measured one from the Crystallography Open Database"}, "values": {"band_gap_eV": 4.04, "gap_type": "direct", "valence_top_at": "Γ", "conduction_bottom_at": "Γ", "least_direct_gap_eV": 4.04, "band_gap_with_spin_orbit_eV": 4.04}, "ground_state": {"method": "r²SCAN+rVV10", "program": "dft", "energy_above_hull_meV_per_atom": 239, "band_gap_eV": 3.27, "magnetic_order": "none"}, "notes_on_the_results": {"notes": ["Spin–orbit coupling doesn't change the gap in r²SCAN on this structure, and so is taken not to change HSE06's.", "The remaining notes are on the crystal's structure and ground state.", "The crystal's relaxation moved far from the starting structure.", "Its volume ends 7% smaller than in the measured structure from which it began. The calculation leaves out thermal and zero-point expansion."]}, "run_times": {"this_property": ["HSE06 single point with band energies (76 atoms, 12 k-points, bands at 4 k-points): 49 s on 16 vCPUs (AMD EPYC).", "r²SCAN single point, 2 runs (76 atoms): 10 s (24 k-points) and 58 s (60 k-points) on 16 vCPUs.", "r²SCAN single point with band energies, 2 runs (76 atoms, 24 k-points): 50 s (bands at 23 k-points) and 67 s (bands at 52 k-points) on 16 vCPUs (Intel Xeon).", "r²SCAN+SOC single point with band energies (76 atoms, 24 k-points, with a search for the band edges over many further k-points): 1.8 min on 16 vCPUs (AMD EPYC).", "Together these used 91 vCPU-minutes.", "Of these, the runs added for a study of the band edges with spin–orbit coupling (methods run: r²SCAN, r²SCAN+SOC) used 78 vCPU-minutes.", "A calculation may also rest on runs that weren't added for it."]}}